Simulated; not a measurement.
{"formula": "LaBiO3", "space_group": "P2_1/c", "property": "orbital make-up of the electronic states", "method": {"name": "r²SCAN, with Löwdin's projections of the states", "program": "our DFT code", "known_error": "In our tests on 61 crystals, our DFT code and VASP agreed within 0.05 eV on a centre and 1 point on a share nine times in ten, but another choice of orbitals often changes a share by 10 to 60% of itself, and typically moves a centre by 0.1 eV, or by 0.3 for an early metal's d and 0.7 for a metal's p."}, "notes": ["Our DFT code projects the states on free atoms' orbitals, made orthogonal by Löwdin's method, and our own script averages over energy, so counts and shares are approximate.", "A shell's centre is the mean energy of the middle 80% of its filled states, over all its element's atoms, and its marks are the means around their 10% and 90% points. Its count includes its share of the bonds, so a formally empty shell has one too.", "What a shell has below the lowest energy that is counted, as in the 2s bands of N, O and F, is left out, so its count can be short.", "Energies are from the valence-band top, and states are counted down to −12 eV, or −17 for Bi 6s. A shell may have gaps between its marks, so its centre is a mean and needn't be a level. Weight in a distant band can pull a mark far out, and the centre too.", "The shares of the highest filled and the lowest empty state are means over any states that are degenerate with them. Those within 0.3 eV can differ, since a flatter band nearby can outweigh that state.", "The rest of the states lies in shells that aren't named, such as most elements' outer s, or in no orbital, as between the atoms. Most metals' empty p shells aren't projected on, so their neighbours' counts and shares take in part of that weight.", "The d shell of La is wide enough to take in part of the neighbours' states, so its weight in the filled states can be too high.", "The f shell of La is empty in the free atom, so its count is mixed in from other states, and its weight in the filled states depends much on the projection.", "r²SCAN puts the empty f levels of La too low, so their share of the lowest empty states can be too high.", "These states are calculated without spin–orbit coupling, which would split Bi 6p.", "The remaining notes are on the crystal's structure and ground state.", "With spin–orbit coupling a gap in r²SCAN is usually too narrow, so it needn't be nearer the real one than the gap without."], "caution": "The crystal's structure or ground state is in some doubt; see the notes after the results.", "structure": {"cell": {"a": 7.193, "b": 6.224, "c": 7.78, "beta": 100.84}, "sites": [["La", "4e", 0.144, 0.1989, 0.1582], ["Bi", "4e", 0.4033, 0.7362, 0.0553], ["O", "4e", 0.0346, 0.6489, 0.6513], ["O", "4e", 0.3197, 0.1213, 0.4552], ["O", "4e", 0.5188, 0.0578, 0.187]], "relaxed_in": "r²SCAN", "starting_structure": "a calculated one from the Alexandria database"}, "values": {"filled_shells": {"La 5d": {"electrons_per_atom": 1.2, "centre_eV": -2.57, "lower_mark_eV": -4.5, "upper_mark_eV": -1.4}, "La 4f": {"electrons_per_atom": 0.2, "centre_eV": -1.78, "lower_mark_eV": -3.3, "upper_mark_eV": -0.9}, "Bi 6s": {"electrons_per_atom": 1.7, "centre_eV": -8.52, "lower_mark_eV": -10.2, "upper_mark_eV": -1.0}, "Bi 6p": {"electrons_per_atom": 1.4, "centre_eV": -3.7, "lower_mark_eV": -4.9, "upper_mark_eV": -1.6}, "O 2p": {"electrons_per_atom": 4.9, "centre_eV": -2.26, "lower_mark_eV": -4.4, "upper_mark_eV": -0.9}}, "shares_within_0.3_eV_of_the_valence_band_top_percent": {"O 2p": 73, "Bi 6s": 15, "Bi 6p": 6, "La 5d": 2, "La 4f": 1, "the rest": 3}, "shares_within_0.3_eV_of_the_conduction_band_bottom_percent": {"Bi 6p": 60, "O 2p": 13, "La 5d": 9, "La 4f": 3, "the rest": 14}, "shares_of_the_highest_filled_state_percent": {"O 2p": 70, "Bi 6s": 18, "Bi 6p": 8, "La 5d": 2, "La 4f": 1, "the rest": 2}, "shares_of_the_lowest_empty_state_percent": {"Bi 6p": 59, "O 2p": 12, "La 5d": 11, "La 4f": 3, "the rest": 15}}, "ground_state": {"method": "r²SCAN", "program": "our DFT code", "energy_above_hull_meV_per_atom": 130, "magnetic_order": "none"}, "notes_on_the_results": {"notes": ["The remaining notes are on the crystal's structure and ground state.", "Another structure of this formula, one built by analogy with a form of LaAsO₃, in space group P2_1/m, lies 52 meV per atom below the crystal.", "Without spin–orbit coupling, a wide gap in r²SCAN of an oxide of Bi is typically within about 10% of the measured edge of absorption."]}, "run_times": {"this_property": ["Our DFT code, r²SCAN single point with density of states (20 atoms, 4×4×4 k-mesh, 576-point k-mesh for the density of states): 47 s on 16 vCPUs (AMD EPYC)."]}}